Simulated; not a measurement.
{"formula": "GaSnMoO6", "space_group": "P4_2nm", "property": "orbital make-up of the electronic states", "method": {"name": "r²SCAN+U (U = 2.7 eV on Mo), with Löwdin's projections of the states", "program": "our DFT code", "known_error": "In our tests on eleven compounds of Cr to Ni, VASP's U, which acts on other orbitals than our DFT code's, gave the d states 1 to 9 points more of the valence edge, in one made the lowest empty state another band's, and moved the d states' centre up by up to 0.4 eV and the anion's p down by up to 0.6 in the five where those were compared, while another choice of orbitals often changes a share by 10 to 60% of itself."}, "notes": ["Our DFT code projects the states on free atoms' orbitals, made orthogonal by Löwdin's method, and our own script averages over energy, so counts and shares are approximate.", "A shell's centre is the mean energy of the middle 80% of its filled states, over all its element's atoms, and its marks are the means around their 10% and 90% points. Its count includes its share of the bonds, so a formally empty shell has one too.", "What a shell has below the lowest energy that is counted, as in the 2s bands of N, O and F, is left out, so its count can be short.", "Energies are from the valence-band top, and states are counted down to −12 eV, or −17 for Ga 4s and Sn 5s. A shell may have gaps between its marks, so its centre is a mean and needn't be a level. Weight in a distant band can pull a mark far out, and the centre too.", "The U lowers the filled states of the shell that it acts on and raises the empty ones, so these figures depend on its size.", "The shares of the highest filled and the lowest empty state are means over any states that are degenerate with them. Those within 0.3 eV can differ, since a flatter band nearby can outweigh that state.", "The rest of the states lies in shells that aren't named, such as most elements' outer s, or in no orbital, as between the atoms. Most metals' empty p shells aren't projected on, so their neighbours' counts and shares take in part of that weight.", "These states are calculated without spin–orbit coupling, which would split Sn 5p.", "The remaining notes are on the crystal's structure and ground state.", "The gap in r²SCAN+U may be too narrow, but a U on Mo or W can also open a gap in a crystal that is really a metal.", "r²SCAN+U can choose the wrong magnetic order, or give one to a crystal that really has none.", "A U can give moments to a compound with one d electron that really has none, as it does the metal SrVO₃, and VO₂, whose ions really pair."], "caution": "The crystal's structure or ground state is in some doubt; see the notes after the results.", "structure": {"cell": {"a": 4.612, "c": 9.358}, "sites": [["Ga", "2a", 0, 0, 0], ["Sn", "2a", 0, 0, 0.334], ["Mo", "2a", 0, 0, 0.6672], ["O", "4c", 0.1885, 0.1885, 0.8338], ["O", "4c", 0.1989, 0.1989, 0.5057], ["O", "4c", 0.2032, 0.2032, 0.163]], "relaxed_in": "r²SCAN+U (U = 2.7 eV on Mo)", "starting_structure": "a calculated one from the Alexandria database"}, "values": {"filled_shells": {"Ga 4s": {"electrons_per_atom": 0.5, "centre_eV": -6.26, "lower_mark_eV": -7.6, "upper_mark_eV": -3.0}, "Ga 4p": {"electrons_per_atom": 0.7, "centre_eV": -4.32, "lower_mark_eV": -6.1, "upper_mark_eV": -2.2}, "Sn 5s": {"electrons_per_atom": 0.6, "centre_eV": -6.84, "lower_mark_eV": -7.8, "upper_mark_eV": -3.0}, "Sn 5p": {"electrons_per_atom": 0.8, "centre_eV": -4.49, "lower_mark_eV": -6.2, "upper_mark_eV": -2.2}, "Mo 4d": {"electrons_per_atom": 3.4, "centre_eV": -3.83, "lower_mark_eV": -6.5, "upper_mark_eV": -0.3}, "O 2p": {"electrons_per_atom": 4.9, "centre_eV": -2.97, "lower_mark_eV": -6.0, "upper_mark_eV": -1.1}}, "shares_within_0.3_eV_of_the_valence_band_top_percent": {"Mo 4d": 53, "O 2p": 38, "Sn 5s": 2, "Ga 4s": 2, "Sn 5p": 2, "Ga 4p": 1, "the rest": 2}, "shares_within_0.3_eV_of_the_conduction_band_bottom_percent": {"Mo 4d": 64, "O 2p": 25, "Sn 5s": 2, "Sn 5p": 2, "Ga 4p": 2, "Ga 4s": 1, "the rest": 3}, "shares_of_the_highest_filled_state_percent": {"Mo 4d": 46, "O 2p": 45, "Sn 5s": 3, "Ga 4s": 2, "Sn 5p": 1, "Ga 4p": 1, "the rest": 3}, "shares_of_the_lowest_empty_state_percent": {"Mo 4d": 66, "O 2p": 20, "Sn 5p": 4, "Ga 4p": 3, "Sn 5s": 3, "Ga 4s": 1, "the rest": 3}}, "ground_state": {"method": "r²SCAN+U", "program": "our DFT code", "energy_above_hull_meV_per_atom": 14, "magnetic_order": "antiferromagnetic"}, "notes_on_the_results": {"notes": ["The remaining notes are on the crystal's structure and ground state.", "The electrons with a U may settle in several states, and this is the lowest that a search found in this cell."]}, "run_times": {"this_property": ["Our DFT code, r²SCAN+U single point with density of states (18 atoms, 108 k-points, 864-point k-mesh for the density of states, spin-polarised): 99 s on 16 vCPUs (AMD EPYC)."]}}